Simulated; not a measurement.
{"formula": "Mn3Co", "space_group": "P-1", "property": "orbital make-up of the electronic states", "method": {"name": "r²SCAN, with Löwdin's projections of the states", "program": "our DFT code", "known_error": "In our tests on 61 crystals, our DFT code and VASP agreed within 0.05 eV on a centre and 1 point on a share nine times in ten, but another choice of orbitals often changes a share by 10 to 60% of itself, and typically moves a centre by 0.1 eV, or by 0.3 for an early metal's d and 0.7 for a metal's p."}, "notes": ["Our DFT code projects the states on free atoms' orbitals, made orthogonal by Löwdin's method, and our own script averages over energy, so counts and shares are approximate.", "A shell's centre is the mean energy of the middle 80% of its filled states, over all its element's atoms, and its marks are the means around their 10% and 90% points. Its count includes its share of the bonds, so a formally empty shell has one too.", "Energies are from the Fermi level, and states are counted down to −12 eV. A shell may have gaps between its marks, so its centre is a mean and needn't be a level. Weight in a distant band can pull a mark far out, and the centre too.", "Densities of states are of both spins, and are converged to about 5%, except beside narrow peaks and in dips. Those at the Fermi level are averaged over about 0.1 eV, so beside a steep edge they take in its tail.", "The rest of the states lies in shells that aren't named, such as most elements' outer s, or in no orbital, as between the atoms. Most metals' empty p shells aren't projected on, so their neighbours' counts and shares take in part of that weight.", "The remaining notes are on the crystal's structure and ground state.", "r²SCAN puts the magnetic metals Cr, Fe and Co too low in energy beside many of their compounds, so one that has been made can seem unstable, most of all where that element is among its competing phases.", "r²SCAN can give a metal moments that are too large, or that the real one lacks, and can choose the wrong order.", "r²SCAN's large moments on Mn made several metals' volumes over 5% too large in our tests."], "caution": "The crystal's structure or ground state is in some doubt; see the notes after the results.", "values": {"filled_shells": {"Mn 3d": {"electrons_per_atom": 5.6, "centre_eV": -3.37, "lower_mark_eV": -4.8, "upper_mark_eV": -1.4}, "Co 3d": {"electrons_per_atom": 7.8, "centre_eV": -2.36, "lower_mark_eV": -4.3, "upper_mark_eV": -1.2}}, "states_at_the_fermi_level_per_eV_per_atom": 0.55, "mean_states_per_eV_per_atom_in_ranges_from_the_fermi_level": {"−1.5 to 0 eV": 0.72, "−0.3 to 0 eV": 0.46, "0 to 0.3 eV": 0.89, "0 to 1.5 eV": 1.13}, "shares_at_the_fermi_level_percent": {"Mn 3d": 62, "Co 3d": 12, "the rest": 26}, "states_at_the_fermi_level_per_eV_per_atom_of_its_element": {"Mn 3d": 0.46, "Co 3d": 0.26}}, "structure": {"cell": {"a": 5.133, "b": 5.135, "c": 6.533, "alpha": 100.81, "beta": 93.08, "gamma": 111.86}, "sites": [["Mn", "1a", 0, 0, 0], ["Mn", "1c", 0, 0.5, 0], ["Mn", "1d", 0.5, 0, 0], ["Mn", "2i", 0.1632, 0.1756, 0.6665], ["Mn", "2i", 0.3392, 0.8253, 0.3345], ["Mn", "2i", 0.3423, 0.332, 0.33], ["Co", "1e", 0.5, 0.5, 0], ["Co", "2i", 0.1626, 0.6703, 0.6675]], "relaxed_in": "r²SCAN", "starting_structure": "a calculated one from the Open Quantum Materials Database"}, "ground_state": {"method": "r²SCAN", "program": "our DFT code", "energy_above_hull_meV_per_atom": 96, "magnetic_order": "antiferromagnetic"}, "notes_on_the_results": {"notes": ["Within 1.5 eV of the Fermi level the density of states, per eV and atom and averaged over about 0.1 eV, is highest (1.58) at the upper end of that range. Within 1.5 eV of the Fermi level it is lowest (0.38) at −0.35 eV.", "The remaining notes are on the crystal's structure and ground state.", "The crystal's relaxation moved far from the starting structure.", "The crystal's relaxation began in space group P1 with 12 atoms in the primitive cell, and ended within 0.03 Å of the higher symmetry of space group P-1.", "Another structure of this formula, one from the Materials Project in space group Cmcm, lies 32 meV per atom below the crystal."]}, "run_times": {"this_property": ["Our DFT code, r²SCAN single point with density of states (24 atoms, 192 k-points, 1,176-point k-mesh for the density of states, spin-polarised): 5.9 min on 16 vCPUs (AMD EPYC)."]}}